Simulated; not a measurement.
{"formula": "Ta2VFe5B2", "space_group": "P4/mbm", "property": "magnetic moments under pressure", "method": {"name": "r²SCAN, from cells of slightly less and more volume with the shape and atoms relaxed, at 0 K", "program": "dft", "known_error": "In our tests of r²SCAN on three strongly magnetic metals, the net moment's fall with pressure was within 12% of the measured one in two of them, but three times too small in YFe₂, and in 29 crystals whose d ln m/d ln V was 1 or more, another meta-GGA found no magnetic order in half, and typically differed by a factor of two in the rest."}, "notes": ["The values leave out spin–orbit coupling.", "The remaining notes are on the crystal's structure and ground state.", "r²SCAN puts the magnetic metals Cr, Fe and Co too low in energy beside many of their compounds, so one that has been made can seem unstable, most of all where that element is among its competing phases.", "r²SCAN can give a metal moments that are too large, or that the real one lacks, and can choose the wrong order."], "caution": "The crystal's structure or ground state is in some doubt; see the notes after the results.", "values": {"log_moment_slope_with_log_volume": 8.26, "hydrostatic_bulk_modulus_GPa": 210}, "structure": {"cell": {"a": 8.569, "c": 2.965}, "sites": [["Ta", "4g", 0.1761, 0.6761, 0], ["V", "2a", 0, 0, 0], ["Fe", "2c", 0, 0.5, 0.5], ["Fe", "8j", 0.068, 0.2164, 0.5], ["B", "4g", 0.38, 0.88, 0]], "relaxed_in": "r²SCAN", "starting_structure": "a calculated one from the Alexandria database"}, "ground_state": {"method": "r²SCAN", "program": "dft", "energy_above_hull_meV_per_atom": 136, "magnetic_order": "ferrimagnetic", "kind_of_order_is_decided_in_this_method": false}, "notes_on_the_results": {"notes": ["With 2% less and more volume (steps of 0.02 in ln V), and the shape and atoms relaxed, in the same magnetic order, the pressure changes by +4.53 and −3.88 GPa, which is a bulk modulus of 210 GPa. Each 1% of volume changes a by 0.23% and c by 0.54%.", "The integral of the spin density's size, which is 0.64 μB per atom, changes by −16.14% when squeezed and by +16.88% when stretched, so d ln m/d ln V is 8.26. The net moment changes by −0.049 and +0.068 μB per formula unit.", "The remaining notes are on the crystal's structure and ground state.", "The magnetic order is undecided, since the lowest states are too close to rank with confidence."]}, "run_times": {"this_property": ["r²SCAN relaxation in a fixed cell, 5 runs (20 atoms, 384 k-points, spin-polarised): from 69 s (2 steps) to 2.4 min (4 steps) on 16 vCPUs (Intel Xeon), summing to 8.9 min."]}}